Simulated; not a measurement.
{"formula": "Sr2InBi4", "space_group": "I4/mmm", "property": "orbital make-up of the electronic states", "method": {"name": "r²SCAN+rVV10, with Löwdin's projections of the states", "program": "our DFT code", "known_error": "In our tests on 61 crystals, our DFT code and VASP agreed within 0.05 eV on a centre and 1 point on a share nine times in ten, but another choice of orbitals often changes a share by 10 to 60% of itself, and typically moves a centre by 0.1 eV, or by 0.3 for an early metal's d and 0.7 for a metal's p."}, "notes": ["Our DFT code projects the states on free atoms' orbitals, made orthogonal by Löwdin's method, and our own script averages over energy, so counts and shares are approximate.", "A shell's centre is the mean energy of the middle 80% of its filled states, over all its element's atoms, and its marks are the means around their 10% and 90% points. Its count includes its share of the bonds, so a formally empty shell has one too.", "Energies are from the Fermi level, and states are counted down to −17 eV. A shell may have gaps between its marks, so its centre is a mean and needn't be a level. Weight in a distant band can pull a mark far out, and the centre too.", "Densities of states are of both spins, and are converged to about 5%, except beside narrow peaks and in dips. Those at the Fermi level are averaged over about 0.1 eV, so beside a steep edge they take in its tail.", "The rest of the states lies in shells that aren't named, such as most elements' outer s, or in no orbital, as between the atoms. Most metals' empty p shells aren't projected on, so their neighbours' counts and shares take in part of that weight.", "The empty d shell of Sr is projected on for the shares, and not for the counts.", "The d shell of Sr is wide enough to take in part of the neighbours' states, so its weight at the Fermi level can be too high.", "These states are calculated without spin–orbit coupling, which would split Bi 6p and In 5p."], "values": {"filled_shells": {"In 5s": {"electrons_per_atom": 1.7, "centre_eV": -4.68, "lower_mark_eV": -6.4, "upper_mark_eV": -0.7}, "In 5p": {"electrons_per_atom": 1.8, "centre_eV": null, "lower_mark_eV": null, "upper_mark_eV": -0.9}, "Bi 6s": {"electrons_per_atom": 1.8, "centre_eV": -10.69, "lower_mark_eV": -11.9, "upper_mark_eV": -7.1}, "Bi 6p": {"electrons_per_atom": 3.6, "centre_eV": -2.23, "lower_mark_eV": -4.9, "upper_mark_eV": -0.6}}, "states_at_the_fermi_level_per_eV_per_atom": 0.37, "mean_states_per_eV_per_atom_in_ranges_from_the_fermi_level": {"−1.5 to 0 eV": 0.54, "−0.3 to 0 eV": 0.44, "0 to 0.3 eV": 0.3, "0 to 1.5 eV": 0.42}, "shares_at_the_fermi_level_percent": {"Bi 6p": 69, "Sr 4d": 16, "In 5p": 6, "Bi 6s": 4, "In 5s": 2, "the rest": 3}, "states_at_the_fermi_level_per_eV_per_atom_of_its_element": {"Sr 4d": 0.2, "In 5s": 0.064, "In 5p": 0.15, "Bi 6s": 0.026, "Bi 6p": 0.45}}, "structure": {"cell": {"a": 6.809, "c": 10.229}, "sites": [["Sr", "4c", 0, 0.5, 0], ["In", "2a", 0, 0, 0], ["Bi", "8f", 0.25, 0.25, 0.25]], "relaxed_in": "r²SCAN+rVV10", "starting_structure": "a calculated one from the Alexandria database"}, "ground_state": {"method": "r²SCAN+rVV10", "program": "our DFT code", "energy_above_hull_meV_per_atom": 77, "magnetic_order": "none"}, "notes_on_the_results": {"notes": ["Part of In 5p lies far down, among the s bands, which pull its lower mark down to −10.4 eV, and can pull its centre too, which comes out at −3.04 eV, so neither is given as a value.", "Within 1.5 eV of the Fermi level the density of states, per eV and atom and averaged over about 0.1 eV, is highest (0.75) at −1.10 eV. Within 1.5 eV of the Fermi level it is lowest (0.29) at +0.10 eV."]}, "run_times": {"this_property": ["Our DFT code, r²SCAN+rVV10 single point with density of states, 2 runs (7 atoms, 7×7×7 k-mesh, 13×13×13 k-mesh for the density of states): 19 to 22 s each on 16 vCPUs (AMD EPYC).", "Of these, the runs added for the analysis of the shells (methods run: r²SCAN+rVV10) used 5.9 vCPU-minutes.", "Of these, the runs added for the analysis of the Fermi level (methods run: r²SCAN+rVV10) used 5.1 vCPU-minutes.", "A calculation may also rest on runs that weren't added for it."]}}